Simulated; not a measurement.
{"formula": "V5Te8", "space_group": "C2/m", "property": "surface energy and work function", "of": {"face": "(0 0 1)", "terminations": ["2 Te, with V at 0.78 Å beneath it as cut", "Te, with Te at 0.18 Å and 2 V at 1.18 Å beneath it as cut"]}, "method": {"name": "r²SCAN+rVV10 on a slab", "program": "dft", "known_error": "In our r²SCAN tests on four faces of Fe and Ni, work functions were 0.25 to 1.0 eV too low, and Fe's mean surface energy matched measurement; other magnets' are untested."}, "notes": ["The slab was started in the crystal's magnetic order, and no other was tried at the face.", "The surface stress is rough: in our test on one face of a metal, it went from 0.8 to 1.9 N/m with the mesh and the thickness.", "The moments are sizes, for each element's outermost atoms, however deep those lie. Each is within a sphere whose radius is about 0.4 of its atom's shortest bond, so a change in that bond at the face changes the value by that alone.", "The cut breaks 10.2 V–Te (2.64 to 2.83 Å) bonds per nm², for the two new faces together.", "The slab's two sides differ, so its energy and stress are their means, and any pair of numbers is in the order of the terminations.", "The slab is bare and stoichiometric. A learned potential (PET-OMat) chose its cut and starting positions, from which r²SCAN+rVV10 relaxed it, with its middle held. A reconstruction may have been missed, and no other thickness was tried.", "The values leave out spin–orbit coupling.", "The remaining notes are on the crystal's structure and ground state.", "r²SCAN+rVV10 can give a metal moments that are too large, or that the real one lacks, and can choose the wrong order.", "r²SCAN's large moments on V made several metals' volumes over 5% too large in our tests."], "caution": "The crystal's structure or ground state is in some doubt; see the notes after the results.", "values": {"mean_surface_energy_J_per_m2": 0.76, "work_function_eV": [5.21, 5.38], "mean_tensile_surface_stress_averaged_over_directions_N_per_m": 0.7, "outer_atoms_move_out_from_slab_middle_A": [{"Te": 0.16}, {"Te": 0.09}], "moment_within_spheres_of_topmost_atoms_μB": [{"V": 2.1}, {"V": 1.75}], "their_moment_within_spheres_in_the_crystal_μB": [{"V": 1.93}, {"V": 1.91}]}, "structure": {"cell": {"a": 12.463, "b": 7.867, "c": 8.974, "beta": 132.85}, "sites": [["V", "2a", 0, 0, 0], ["V", "4h", 0, 0.2853, 0.5], ["V", "4i", 0.2846, 0, 0.0478], ["Te", "4i", 0.0138, 0, 0.3199], ["Te", "4i", 0.4281, 0, 0.6533], ["Te", "8j", 0.2074, 0.2518, 0.1662]], "relaxed_in": "r²SCAN+rVV10", "starting_structure": "a calculated one from the Materials Project", "slab": {"atoms": 26, "thickness_A": 13.2, "surface_cell": {"a": 7.37, "b": 7.37, "gamma": 115.5}}}, "ground_state": {"method": "r²SCAN+rVV10", "program": "dft", "energy_above_hull_meV_per_atom": 17, "magnetic_order": "ferromagnetic"}, "notes_on_the_results": {"notes": ["Another cut of this face gives 0.69 J/m².", "Another cut of this face gives 0.86 J/m², as the mean of its two sides.", "The remaining notes are on the crystal's structure and ground state.", "Learned potentials relaxed some other structures of this formula and put them higher, and DFT didn't calculate them, so one may still be lower."]}, "run_times": {"this_property": ["The learned potential PET-OMat, first guess at the structure, which DFT may not use (13 atoms): 11 s on 4 vCPUs (AMD EPYC).", "The learned potential PET-OMat, screening and relaxations of candidate slabs, 3 runs (at most 96 atoms): from 57 s (1 face) to 4.4 min (13 faces) on 16 vCPUs, summing to 8.1 min.", "r²SCAN+rVV10 relaxation in a fixed cell, 6 runs (spin-polarised, cell with vacuum): from 1.7 min (26 atoms, 25 k-points, 5 steps) to 8.0 min (52 atoms, 15 k-points, 8 steps) on 16 vCPUs (AMD EPYC), summing to 19 min.", "r²SCAN+rVV10 single point, 10 runs (spin-polarised): from 58 s (13 atoms, 640 k-points) to 4.4 min (52 atoms, 32 k-points, cell with vacuum) on 16 vCPUs (AMD EPYC), summing to 19 min.", "Together these used 12 vCPU-hours.", "These runs were for 6 cuts of its faces together."]}}